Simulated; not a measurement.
{"material": "amorphous SiO₂/largely crystalline HfO₂ with an oxide layer of 75% Ti and 25% Tb", "family": "dipole layers between amorphous silica and largely crystalline hafnia", "design": {"dopant": "Tb", "codopant": "Ti", "share": 75}, "added_cations_1e14_per_cm2": {"Tb": 1.81, "Ti": 5.44}, "method": "Learned potentials made this structure. NEP89 quenched the two films, and PET-MAD relaxed them, and then, with every mass set to 25 u, melted the middle of the stack at 5000 K, held it at 3200 K for 4.5 ps, cooled it to 1400 K in 9 ps and then to 100 K, and relaxed it. r²SCAN in our DFT code at 500 eV (PAW, Γ point, dipole correction) then relaxed it for up to 12 steps, towards 0.12 eV/Å. Atoms tagged 0 stayed where the potentials put them, and those tagged 2 moved as one body. The undoped stacks' and crystalline oxides' values were calculated beforehand in our DFT code, with the same PAW files. A threshold shift is the vacuum step of a blank, which is the same stack with a layer of HfO₂, less this stack's. The learned potential is poor for open 4f shells, so it melted Y in place of Tb, and only the DFT relaxation tells the two apart. There Tb is trivalent, with its 4f electrons held in the core, so their levels are left out of the gap.", "check_against_measurements": "This method missed its check: for six elements, differences between mean shifts were 0.32 V off, where 0.25 was allowed and predicting no change gives 0.44. That supports a large change's direction, and not its size. The other quantities are unchecked. No measured shift was compared for Tb. Measured with Ti alone, in other stacks: about +0.25 V for 1 nm of its oxide (Maeng et al., Applied Physics Letters 96, 082905, 2010).", "limits": "There is no silicon channel, gate metal or fixed charge, and the layer was put at the interface by hand. The potentials have no explicit long-range electrostatics. PET-MAD's energies favour large dipoles more than r²SCAN's do, so it probably exaggerates differences between layers. The slab's free faces can set its gap. The melt's height is fixed by an assumed volume for each oxide, which the added thickness mostly repeats.", "note": "This is one small glass. Its step scatters from glass to glass by 0.6 to 1.2 V, depending on the layer, so only the mean of many is a prediction. A state's shares are as our DFT code divides it among the atoms, and another division would give other shares.", "caution": "Some of these results are doubtful; see the notes after them.", "zero_of_the_shifts": "The blank only adds HfO₂ to HfO₂, which should shift nothing, yet its vacuum step lies 0.26 ± 0.05 V from that of the stack with no layer, for an unknown cause. So the zero of these shifts is unsure by about that much, and those from the blank were mostly more negative than the measured ones. This layer's mean shift is negative from the blank and positive from the stack with no layer, so the calculation doesn't show which way it moves a threshold.", "threshold_shift_of_all_cells_V": {"mean": -0.127, "standard_error": 0.06, "cells": 128, "mean_from_the_stack_with_no_layer": 0.138}, "r2SCAN": {"vacuum_step_hafnia_less_silica_eV": -1.768, "slab_gap_eV": 3.684, "highest_filled_state_shares": {"O": 0.95, "Si": 0.0, "Hf": 0.04, "Ti": 0.0, "Tb": 0.0}, "lowest_empty_state_shares": {"O": 0.23, "Si": 0.01, "Hf": 0.02, "Ti": 0.74, "Tb": 0.01}, "threshold_shift_V": -0.128, "largest_force_left_eV_per_angstrom": 0.071, "dopants": {"Tb": {"effective_coordination_number": 5.41, "oxygen_bond_angstrom": 2.282, "share_of_its_oxygens_on_Si": 0.25, "share_of_its_oxygens_on_Hf": 0.83}, "Ti": {"effective_coordination_number": 4.35, "oxygen_bond_angstrom": 1.866, "share_of_its_oxygens_on_Si": 0.46, "share_of_its_oxygens_on_Hf": 0.46}}, "Si_O_Si_bridges": 41, "oxygens_on_one_Si": 14, "O_O_bonds": 0}, "structure_from_the_learned_potentials": {"cell_angstrom": [10.5, 10.5, 29.0], "elements": "O O O O Si Si O Si Si Si Si O O Si O O O O Si O O O Si O O O Si Si O Si Si Si Si O O O O Si O O O Si O Si O O O O Si O O O O O O Si Si O Si O O O O O Si O O O O Si O O Hf O O O O O O O O O O O O O O Hf O Hf O Hf O O Hf O O O O O Hf Hf O Hf O O O O O Hf O Hf Hf Hf O Hf O Hf O Hf O O O O O O Hf Hf Hf O Hf O O O Hf Hf Hf O O O O Hf Hf O O O O Ti O O O O O Ti O O O Ti O Tb O O O Ti Ti Tb Ti", "tags": "11100110101111110100100100100100010101110111101110000011010011101010010111211112112221122211221212112121222222211222121212121112221211212112111211111111111111111111111", "positions_angstrom": [[10.238, 4.538, 9.38], [5.802, 5.632, 16.439], [10.451, 5.859, 13.078], [1.158, 9.436, 7.311], [10.282, 9.322, 8.117], [7.554, 7.568, 11.82], [4.054, 9.019, 12.957], [3.871, 9.848, 6.625], [1.526, 5.696, 12.714], [7.702, 5.45, 6.576], [3.988, 0.141, 9.505], [4.278, 7.066, 11.064], [1.664, 2.83, 10.086], [9.46, 6.801, 13.933], [8.007, 10.117, 10.105], [8.781, 2.332, 12.579], [6.388, 6.367, 6.377], [2.414, 7.037, 12.882], [8.786, 3.986, 8.97], [4.925, 8.612, 6.455], [1.569, 5.179, 11.206], [4.45, 1.598, 8.946], [5.206, 7.167, 7.138], [9.665, 10.36, 12.13], [5.641, 7.363, 8.703], [8.546, 9.056, 5.537], [2.015, 4.359, 15.304], [4.771, 2.083, 7.433], [7.656, 3.997, 5.842], [1.278, 4.376, 9.846], [1.164, 9.407, 5.699], [3.706, 4.853, 8.033], [9.131, 0.048, 5.94], [4.791, 5.053, 9.314], [3.899, 6.18, 7.098], [8.015, 3.379, 10.255], [9.299, 10.493, 7.57], [7.506, 2.715, 11.65], [5.34, 0.772, 13.92], [9.825, 0.992, 14.616], [9.624, 7.906, 7.656], [9.34, 9.503, 10.814], [4.972, 6.569, 13.655], [9.886, 1.215, 13.015], [5.305, 9.967, 10.152], [0.422, 7.996, 5.291], [2.836, 0.301, 10.617], [6.737, 6.491, 10.909], [5.351, 6.448, 10.006], [3.931, 3.467, 7.202], [6.352, 2.299, 7.301], [4.395, 0.877, 6.39], [0.125, 0.099, 5.234], [2.744, 9.601, 5.44], [5.868, 0.384, 18.108], [4.253, 10.047, 14.223], [9.46, 7.758, 6.021], [9.005, 7.953, 11.201], [7.792, 2.586, 6.648], [8.871, 6.288, 5.801], [6.589, 3.881, 12.337], [6.65, 1.332, 11.458], [6.77, 8.995, 12.038], [8.246, 1.367, 5.658], [6.642, 10.279, 10.98], [8.867, 2.793, 7.859], [3.601, 2.482, 12.434], [2.251, 5.004, 8.732], [7.91, 5.144, 8.182], [3.987, 7.424, 12.633], [3.472, 9.816, 8.213], [0.011, 9.474, 9.704], [9.193, 4.272, 16.031], [1.302, 9.147, 16.221], [1.404, 9.411, 23.764], [5.638, 9.31, 20.024], [2.409, 5.716, 16.167], [6.185, 4.054, 18.297], [5.602, 5.954, 19.825], [6.647, 5.913, 23.766], [3.071, 9.329, 20.065], [0.721, 4.275, 18.05], [1.719, 7.66, 21.947], [9.462, 9.416, 23.714], [9.459, 5.92, 23.721], [3.068, 0.499, 18.112], [0.381, 2.41, 19.776], [5.5, 0.663, 23.335], [4.249, 4.17, 21.754], [8.091, 5.916, 22.244], [5.652, 2.219, 19.828], [4.414, 7.66, 19.66], [4.249, 0.663, 21.749], [6.975, 4.165, 21.951], [6.968, 5.998, 18.321], [6.974, 0.664, 21.95], [3.062, 5.944, 20.043], [4.205, 5.923, 23.712], [0.396, 5.946, 19.91], [7.936, 6.795, 13.239], [5.503, 4.164, 23.338], [4.438, 0.548, 19.632], [6.973, 7.665, 21.953], [4.67, 4.032, 19.748], [1.722, 0.663, 21.947], [9.501, 0.664, 21.76], [9.461, 2.414, 23.715], [6.648, 9.415, 23.766], [1.72, 4.167, 21.941], [2.837, 9.412, 22.23], [4.206, 9.416, 23.704], [9.773, 0.756, 19.655], [1.839, 9.41, 18.149], [0.257, 0.662, 23.342], [9.5, 4.167, 21.762], [5.499, 7.664, 23.339], [9.015, 9.482, 16.338], [0.257, 4.163, 23.342], [0.459, 7.433, 17.878], [0.254, 7.662, 23.345], [0.401, 0.823, 17.636], [1.403, 5.909, 23.765], [8.368, 9.365, 20.152], [1.404, 2.416, 23.758], [5.649, 2.382, 16.572], [3.176, 2.43, 20.065], [6.961, 2.104, 18.19], [2.84, 5.914, 22.233], [8.089, 9.415, 22.243], [4.206, 2.415, 23.703], [9.767, 4.213, 19.6], [6.648, 2.414, 23.762], [0.852, 1.733, 12.585], [3.038, 3.143, 15.782], [8.091, 2.414, 22.241], [9.704, 7.609, 19.625], [2.838, 2.416, 22.228], [8.661, 4.797, 17.88], [8.351, 2.497, 19.906], [9.502, 7.661, 21.76], [0.349, 9.461, 19.541], [1.83, 5.917, 18.369], [7.064, 9.312, 18.578], [4.249, 7.663, 21.751], [8.554, 2.397, 16.649], [5.041, 3.876, 14.555], [3.574, 4.223, 18.056], [2.244, 1.803, 11.463], [7.746, 4.476, 14.7], [3.008, 0.618, 14.43], [5.747, 7.762, 17.97], [2.217, 4.63, 13.72], [4.6, 9.17, 15.503], [10.288, 8.227, 16.048], [8.323, 5.898, 20.107], [8.364, 0.489, 18.192], [8.272, 7.638, 18.186], [4.093, 2.1, 14.131], [9.458, 6.335, 15.524], [1.98, 2.447, 18.157], [10.119, 8.242, 14.178], [3.098, 7.681, 18.012], [0.507, 3.806, 15.449], [4.886, 3.93, 16.555], [9.506, 0.759, 16.409], [4.313, 7.213, 16.088], [6.292, 4.934, 13.781]]}, "structure_after_r2SCAN": {"cell_angstrom": [10.5, 10.5, 29.0], "elements": "O O O O Si Si O Si Si Si Si O O Si O O O O Si O O O Si O O O Si Si O Si Si Si Si O O O O Si O O O Si O Si O O O O Si O O O O O O Si Si O Si O O O O O Si O O O O Si O O Hf O O O O O O O O O O O O O O Hf O Hf O Hf O O Hf O O O O O Hf Hf O Hf O O O O O Hf O Hf Hf Hf O Hf O Hf O Hf O O O O O O Hf Hf Hf O Hf O O O Hf Hf Hf O O O O Hf Hf O O O O Ti O O O O O Ti O O O Ti O Tb O O O Ti Ti Tb Ti", "tags": "11100110101111110100100100100100010101110111101110000011010011101010010111211112112221122211221212112121222222211222121212121112221211212112111211111111111111111111111", "positions_angstrom": [[10.239, 4.518, 9.374], [5.081, 5.482, 16.401], [10.293, 5.731, 12.926], [1.158, 9.436, 7.311], [10.282, 9.322, 8.117], [7.461, 7.469, 11.78], [3.993, 8.875, 12.924], [3.871, 9.848, 6.625], [1.387, 5.644, 12.65], [7.702, 5.45, 6.576], [3.948, 0.154, 9.505], [4.134, 7.004, 10.988], [1.664, 2.924, 10.295], [9.275, 6.585, 13.817], [7.916, 9.947, 10.013], [8.766, 2.294, 12.555], [6.388, 6.367, 6.377], [2.332, 6.924, 13.018], [8.786, 3.986, 8.97], [4.925, 8.612, 6.455], [1.541, 5.407, 11.093], [4.45, 1.598, 8.946], [5.206, 7.167, 7.138], [9.496, 10.272, 12.077], [5.641, 7.363, 8.703], [8.546, 9.056, 5.537], [1.573, 4.084, 15.099], [4.771, 2.083, 7.433], [7.656, 3.997, 5.842], [1.275, 4.42, 9.859], [1.164, 9.407, 5.699], [3.706, 4.853, 8.033], [9.131, 0.048, 5.94], [4.788, 5.017, 9.291], [3.899, 6.18, 7.098], [8.005, 3.38, 10.257], [9.299, 10.493, 7.57], [7.486, 2.647, 11.613], [5.401, 0.516, 13.91], [9.549, 0.766, 14.564], [9.624, 7.906, 7.656], [9.25, 9.384, 10.765], [4.858, 6.4, 13.52], [9.776, 1.087, 12.987], [5.218, 9.932, 10.185], [0.422, 7.996, 5.291], [2.759, 0.314, 10.577], [6.626, 6.409, 10.886], [5.277, 6.426, 9.971], [3.931, 3.467, 7.202], [6.352, 2.299, 7.301], [4.395, 0.877, 6.39], [0.125, 0.099, 5.234], [2.744, 9.601, 5.44], [5.23, 0.153, 17.953], [4.311, 9.811, 14.227], [9.46, 7.758, 6.021], [8.922, 7.834, 11.166], [7.792, 2.586, 6.648], [8.871, 6.288, 5.801], [6.488, 3.719, 12.333], [6.688, 1.24, 11.403], [6.71, 8.906, 12.013], [8.246, 1.367, 5.658], [6.6, 10.186, 10.943], [8.867, 2.793, 7.859], [3.594, 2.256, 12.552], [2.251, 5.004, 8.732], [7.91, 5.144, 8.182], [3.878, 7.299, 12.567], [3.472, 9.816, 8.213], [-0.03, 9.42, 9.713], [8.864, 4.043, 16.026], [1.089, 8.775, 16.118], [0.709, 9.127, 23.612], [4.963, 9.069, 19.888], [1.817, 5.454, 16.008], [5.524, 3.776, 18.106], [4.943, 5.656, 19.697], [5.952, 5.628, 23.615], [2.395, 9.044, 19.92], [-0.018, 4.038, 17.767], [1.024, 7.376, 21.796], [8.767, 9.132, 23.563], [8.764, 5.636, 23.57], [2.458, 0.239, 17.993], [-0.284, 2.161, 19.565], [4.804, 0.379, 23.184], [3.554, 3.886, 21.602], [7.396, 5.632, 22.093], [5.012, 1.968, 19.642], [3.774, 7.371, 19.54], [3.554, 0.379, 21.597], [6.28, 3.881, 21.799], [6.314, 5.743, 18.194], [6.279, 0.38, 21.799], [2.385, 5.659, 19.911], [3.51, 5.639, 23.56], [-0.273, 5.65, 19.718], [7.768, 6.617, 13.16], [4.808, 3.88, 23.187], [3.813, 0.31, 19.493], [6.278, 7.38, 21.802], [4.004, 3.758, 19.605], [1.027, 0.379, 21.795], [8.806, 0.38, 21.609], [8.766, 2.13, 23.564], [5.953, 9.13, 23.615], [1.025, 3.883, 21.79], [2.142, 9.128, 22.079], [3.511, 9.131, 23.552], [9.096, 0.492, 19.497], [1.222, 9.155, 18.126], [-0.438, 0.378, 23.19], [8.805, 3.883, 21.61], [4.804, 7.38, 23.188], [8.686, 9.18, 16.196], [-0.438, 3.879, 23.191], [-0.117, 7.243, 17.788], [-0.441, 7.377, 23.194], [-0.162, 0.476, 17.535], [0.708, 5.625, 23.613], [7.678, 9.112, 19.997], [0.709, 2.132, 23.606], [5.098, 2.146, 16.284], [2.511, 2.167, 19.908], [6.345, 1.842, 17.967], [2.145, 5.63, 22.082], [7.394, 9.13, 22.091], [3.511, 2.131, 23.551], [9.082, 3.949, 19.449], [5.953, 2.13, 23.611], [0.797, 1.508, 12.683], [2.628, 2.938, 15.64], [7.396, 2.13, 22.09], [9.042, 7.352, 19.474], [2.143, 2.132, 22.077], [7.999, 4.56, 17.767], [7.679, 2.203, 19.731], [8.807, 7.377, 21.609], [-0.329, 9.202, 19.469], [1.203, 5.643, 18.206], [6.384, 9.052, 18.427], [3.554, 7.379, 21.599], [8.089, 2.175, 16.552], [4.674, 3.796, 14.465], [2.902, 3.997, 17.935], [2.202, 1.738, 11.568], [7.324, 4.428, 14.84], [3.081, 0.368, 14.554], [5.09, 7.504, 17.897], [1.926, 4.417, 13.551], [4.659, 8.871, 15.459], [10.002, 7.99, 15.884], [7.647, 5.63, 19.975], [7.734, 0.19, 17.975], [7.617, 7.383, 18.046], [4.156, 1.832, 14.249], [9.297, 6.083, 15.389], [1.35, 2.188, 17.961], [9.889, 8.05, 14.04], [2.48, 7.375, 17.919], [0.09, 3.469, 15.203], [4.314, 3.767, 16.426], [8.984, 0.49, 16.27], [3.656, 7.095, 15.965], [6.0, 4.787, 13.711]]}, "notes_on_the_results": {"known_limit": "Where our DFT code holds a lanthanide's 4f shell in the core, it uses pslibrary's PAW files with an added f projector. That projector was set by agreement with VASP, so a repeat in VASP isn't wholly independent. "}, "run_times": ["melt and quench of 2 cells with the learned potential PET-MAD, 64 runs (167 atoms): 2,082 to 5,155 s each on 4 vCPUs (AMD EPYC, Intel Xeon).", "r²SCAN relaxation in our DFT code, 128 runs (167 atoms): 120 to 1,335 s each on 16 vCPUs (AMD EPYC, Intel Xeon).", "HSE06 single point in our DFT code, 4 runs (167 atoms): 457 to 1,070 s each on 16 vCPUs (AMD EPYC, Intel Xeon)."]}